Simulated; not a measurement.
{"formula": "CdClF", "space_group": "R-3m", "property": "effective masses", "method": {"name": "r²SCAN+rVV10 without spin–orbit coupling or phonons, as the bare bands' conductivity masses, averaged over each edge's carriers at 300 K", "program": "The DFT code and BoltzTraP2 26.3.1", "known_error": "We have no test on bands as narrow as its holes', whose masses depend strongly on the functional, and whose real carriers often hop as small polarons, while in our tests the electrons' masses of 12 semiconductors were 8% off HSE06's."}, "notes": ["A carrier's mass is the harmonic mean over directions.", "The distance to the next band is the least at one k-point, among the states within 0.1 eV of the edge.", "Spin–orbit coupling splits a degenerate valence top, and can make the holes' density-of-states mass lighter.", "Coordinates of k are in the reciprocal axes of the conventional cell.", "The remaining notes are on the crystal's structure and ground state.", "The gap of a halide in r²SCAN+rVV10 is typically 25 to 35% too narrow, by our tests."], "values": {"electron_mass_mₑ": 0.41, "electron_masses_by_direction_mₑ": {"in the ab plane": 0.41, "along c": 0.43}, "electron_density_of_states_mass_mₑ": 0.4, "effective_density_of_conduction_states_at_300_K_per_cm3": 6.4e+18, "conduction_bottom_at": "Γ", "distance_to_the_next_conduction_band_eV": 2.13, "hole_mass_mₑ": 3.1, "hole_masses_by_direction_mₑ": {"in the ab plane": 2.2, "along c": 19}, "hole_density_of_states_mass_mₑ": 7.2, "effective_density_of_valence_states_at_300_K_per_cm3": 4.8e+20, "valence_top_at": "zone-boundary point k = (0, 0, 1.5)", "distance_to_the_next_valence_band_eV": 0.0}, "structure": {"cell": {"a": 3.829, "c": 26.552}, "sites": [["Cd", "6c", 0, 0, 0.1078], ["Cl", "6c", 0, 0, 0.3886], ["F", "6c", 0, 0, 0.1943]], "relaxed_in": "r²SCAN+rVV10", "starting_structure": "a calculated one from the Alexandria database"}, "ground_state": {"method": "r²SCAN+rVV10", "program": "dft", "energy_above_hull_meV_per_atom": 4, "magnetic_order": "none"}, "notes_on_the_results": {"notes": ["Two bands meet at the valence top, to within 5 meV."]}, "run_times": {"this_property": ["r²SCAN+rVV10 single point with band energies, 3 runs (6 atoms, 100 k-points): from 3 s (bands at 1 k-point) to 4 s (bands at 40 k-points) on 4 vCPUs (AMD EPYC), summing to 11 s.", "r²SCAN+rVV10 single point with band energies, 4 runs (6 atoms, 100 k-points): from 6 s (bands at 255 k-points) to 7 s (bands at 320 k-points) on 16 vCPUs (AMD EPYC), summing to 27 s.", "BoltzTraP2, band interpolation and Boltzmann transport (6 atoms, 6 bands, 617 irreducible k-points): 39 s on 4 vCPUs (Intel Xeon).", "Together these used 11 vCPU-minutes."]}}